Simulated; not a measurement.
{"formula": "Y2Ru12Si7", "space_group": "P-6", "property": "Mössbauer parameters", "of": {"nucleus": "99Ru"}, "method": {"name": "r²SCAN", "program": "dft", "known_error": "In our tests its isomer shifts missed 11 measured ones by 0.06 mm/s on average, of a range of 1.9."}, "notes": ["The parameters are for atoms at rest. Velocities are for the γ ray of 89.4 keV. The coupling is eQVzz, for the excited level's tabulated quadrupole moment Q of +231 mb (Stone, IAEA, INDC(NDS)-0833, 2021). A site's number counts its element's sites in the structure's order.", "The isomer shift is against Ru metal, from the density at the nucleus by a straight line that is fitted to the measured shifts of 11 sites. Four of those are complex ions, which we calculated in salts of our own choice. We haven't compared this nucleus's calculated couplings with measured ones.", "Where the asymmetry is near 1, the signs and Vzz's axis say little."], "values": {"sites": {"Ru1": {"isomer_shift_mm_per_s": -0.22, "quadrupole_coupling_mm_per_s": 0.3, "Vzz_1e21_V_per_m2": 3.83, "asymmetry": 0.5, "Vzz_axis": "at right angles to c"}, "Ru2": {"isomer_shift_mm_per_s": -0.14, "quadrupole_coupling_mm_per_s": 0.29, "Vzz_1e21_V_per_m2": 3.73, "asymmetry": 0.85, "Vzz_axis": "at right angles to c"}, "Ru3": {"isomer_shift_mm_per_s": -0.24, "quadrupole_coupling_mm_per_s": 0.5, "Vzz_1e21_V_per_m2": 6.48, "asymmetry": 0.77, "Vzz_axis": "at right angles to c"}, "Ru4": {"isomer_shift_mm_per_s": -0.5, "quadrupole_coupling_mm_per_s": -0.59, "Vzz_1e21_V_per_m2": -7.59, "asymmetry": 0.83, "Vzz_axis": "at right angles to c"}}, "mean_isomer_shift_mm_per_s": -0.27}, "structure": {"cell": {"a": 9.531, "c": 3.929}, "sites": [["Y", "1a", 0, 0, 0], ["Y", "1d", "1/3", "2/3", 0.5], ["Ru", "3j", 0.0966, 0.3901, 0], ["Ru", "3j", 0.3907, 0.2091, 0], ["Ru", "3k", 0.0498, 0.7644, 0.5], ["Ru", "3k", 0.5566, 0.1257, 0.5], ["Si", "1e", "2/3", "1/3", 0], ["Si", "3j", 0.0721, 0.6245, 0], ["Si", "3k", 0.2699, 0.0423, 0.5]], "relaxed_in": "r²SCAN", "starting_structure": "a calculated one from the Alexandria database"}, "ground_state": {"method": "r²SCAN", "program": "dft", "energy_above_hull_meV_per_atom": 40, "magnetic_order": "none"}, "notes_on_the_results": {"notes": ["By Löwdin's projections, Ru1's d orbitals hold 7.47 electrons, and dxy + dx²−y² − (dxz + dyz)/2 − dz² is +0.05, with z along the axis of Vzz; Ru3's d orbitals hold 7.44 electrons, and dxy + dx²−y² − (dxz + dyz)/2 − dz² is −0.10, with z along the axis of Vzz; Ru4's d orbitals hold 7.35 electrons, and dxy + dx²−y² − (dxz + dyz)/2 − dz² is −0.05, with z along the axis of Vzz. These counts move charge from anions to cations, so they compare only between sites with like neighbours, and to about 0.03 electron. A positive imbalance makes Vzz more positive, but uneven p orbitals, which aren't counted, often outweigh it."]}, "run_times": {"this_property": ["r²SCAN single point with electric field gradients, 2 runs (21 atoms): 30 s (351 k-points) and 59 s (784 k-points) on 16 vCPUs (Intel Xeon).", "r²SCAN single point (21 atoms, 351 k-points): 45 s on 16 vCPUs (Intel Xeon).", "Together these used 36 vCPU-minutes."]}}